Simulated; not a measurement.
{"material": "Ce(111) on Ta₂C(0001) (anti-CdI₂ structure)", "family": "metal films on conducting carbides and nitrides", "design": {"metal": "Ce(111)", "substrate": "Ta2C(0001)"}, "method": "The DFT code. r²SCAN+rVV10 with PAW at 450 eV, with spin where the film is Fe, Co, Ni or Cr. A film of four planes (six for Ga, Sb and Bi) is strained to share a cell with the ceramic's slab, usually of up to 140 atoms. PET-MAD picks the best of 16 placings, and DFT relaxes the ceramic's upper half and the film's two nearest planes, with the rest of the film rigid. Each material's crystal and surface energy were calculated once beforehand, and aren't among a design's timed runs.", "check_against_measurements": {"summary": "The work of adhesion was compared with published wetting, mostly read at second hand (Samsonov 1980, Xiao 1996, Nicholas 1998, Frage 2002, and others). Nearly all is of liquid drops, whose works were divided by 0.78, the median ratio of the liquids' measured tensions to the calculated surface energies. Only six pairs on these crystals were scored, too few for a verdict. Changes between Ag, Cu, Co and Ni on TiN were 0.89 J/m² off, against 1.68 for predicting none. The one change of substrate was 2.7 J/m² off, against a single doubtful angle for Co on ZrN, so the least change is supported only for a change of metal. On TiN and TiC, Ag, Cu, Co and Sn came out 0.5 to 1.2 J/m² too high. Pairs that reacted in the laboratory or were disputed were left out, though some are allowed here, such as Co on TiC. The angle was not scored, and the height is unchecked. Those six are all on the rock salt structure. Two that were found later, Cu on Mo₂C and Ag on Ti₂SnC, were missed by 0.1 and 0.2 J/m². The second was calculated to wet fully, so its value is just twice silver's surface energy. The other structures are unchecked, as are films of Sb, Bi and compounds.", "properties": {"work of adhesion": {"bar": "missed, with an error in a change of 1.30 J/m² where at most 0.45 was allowed, on 4 independent changes where 8 were needed", "least_change_taken_as_resolved": "1.5 J/m²"}}}, "no_result": "A structure did not settle.", "run_times": ["search of a film's placings with PET-MAD (126 atoms): 77 s on 16 vCPUs (AMD EPYC).", "r²SCAN+rVV10 relaxation of a slab, 8 runs (48 to 126 atoms): 3,829 to 7,980 s each on 16 vCPUs (AMD EPYC, Intel Xeon).", "r²SCAN+rVV10 relaxation of a slab (78 atoms): 75 s on 16 vCPUs (AMD EPYC)."]}